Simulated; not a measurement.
{"series": "Single impacts of Ar on bare GaN(10-10), along the normal, aimed at point 1 of an evenly scattered sequence", "what_changes": "the impact's energy", "about": "These values are gathered from the members' own records, and the series may have further members that aren't given here. A pair of members is compared in the methods that have both. The methods disagree on it if two put it in opposite orders, each by more than any stated margin, and it's otherwise too close to tell if one is within that margin. Signs are counted likewise. A percentage is null where the mean size is within the margin. Agreement between methods doesn't show that they're right.", "quantities": [{"quantity": "the share of its energy that the projectile takes away, in %", "methods_and_checks": ["Each value is from one trajectory of a neutral atom into a slab at rest, by Born–Oppenheimer dynamics in VASP in the functional that is named. It hasn't been checked against measurements. The periodic cells are small, which can change what leaves and the damage. Such cells were tested against much larger ones with Ar, on a learned potential. Where either cell lost an atom off its top, both lost as many in about 70%. The counts of broken bonds differed by 28% of their mean. Bonds are judged by distance."], "members": [{"member": "15 eV", "note": "In r²SCAN: The Ar is reflected, and keeps 4.19 eV (27.9% of its energy). Nothing else leaves within 218 fs. No bond is left broken or new.", "r²SCAN": 27.9}, {"member": "25 eV", "note": "In r²SCAN: The Ar is reflected, and keeps 3.41 eV (13.7% of its energy). Nothing else leaves within 368 fs. No bond is left broken or new.", "r²SCAN": 13.7}]}, {"quantity": "the projectile's greatest depth beneath the host's highest atom, in Å", "methods_and_checks": ["Each value is from one trajectory of a neutral atom into a slab at rest, by Born–Oppenheimer dynamics in VASP in the functional that is named. It hasn't been checked against measurements."], "members": [{"member": "15 eV", "r²SCAN": -0.19}, {"member": "25 eV", "r²SCAN": 0.57}]}, {"quantity": "the greatest kinetic energy of any of the slab's atoms, in eV", "methods_and_checks": ["Each value is from one trajectory of a neutral atom into a slab at rest, by Born–Oppenheimer dynamics in VASP in the functional that is named. It hasn't been checked against measurements."], "members": [{"member": "15 eV", "r²SCAN": 1.52}, {"member": "25 eV", "r²SCAN": 2.66}]}, {"quantity": "the potential energy at the step with the greatest force on the projectile, in eV", "methods_and_checks": ["Single points in VASP on structures from one r²SCAN trajectory for each member, counted from the slab at rest and the projectile far away. All the methods share those structures, and what an impact leaves is partly chance, so their agreement doesn't make a jump between members a trend. No such energy has been checked against a measurement."], "members": [{"member": "15 eV", "r²SCAN": 10.07, "r²SCAN+rVV10": 9.84, "PBEsol": 9.4, "RPBE": 10.92}, {"member": "25 eV", "r²SCAN": 13.82, "r²SCAN+rVV10": 13.59, "PBEsol": 12.93, "RPBE": 14.64, "HSE06": 13.87}], "agreement": {"margin": 0.2, "all methods": {"on_each_member's_sign": {"agree": 2, "disagree": 0}, "on_each_pair's_order": {"agree": 1, "disagree": 0}}, "r²SCAN+rVV10 against r²SCAN": {"on_each_member's_sign": {"agree": 2, "disagree": 0}, "on_each_pair's_order": {"agree": 1, "disagree": 0}, "mean_difference": -0.23, "mean_absolute_difference_as_percent_of_the_mean_size": 1.9, "mean_absolute_difference_in_changes_between_members_as_percent_of_their_mean_size": 0.0}, "PBEsol against r²SCAN": {"on_each_member's_sign": {"agree": 2, "disagree": 0}, "on_each_pair's_order": {"agree": 1, "disagree": 0}, "mean_difference": -0.78, "mean_absolute_difference_as_percent_of_the_mean_size": 6.5, "mean_absolute_difference_in_changes_between_members_as_percent_of_their_mean_size": 5.9}, "RPBE against r²SCAN": {"on_each_member's_sign": {"agree": 2, "disagree": 0}, "on_each_pair's_order": {"agree": 1, "disagree": 0}, "mean_difference": 0.835, "mean_absolute_difference_as_percent_of_the_mean_size": 7.0, "mean_absolute_difference_in_changes_between_members_as_percent_of_their_mean_size": 0.8}}}]}